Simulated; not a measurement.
{"material": "monolayer GaTe on IrO₂(110)", "family": "contacts to monolayer semiconductors", "design": {"channel": "GaTe", "contact": "IrO2", "face": null}, "system": "monolayer GaTe on IrO₂(110)", "channel": "GaTe", "contact": "IrO₂", "contact_structure": "rutile", "contact_face": "(110)", "method": "One unstrained sheet on a slab of the contact, relaxed in r²SCAN+rVV10 by our DFT code, with 0.1 eV of Gaussian smearing, from a structure that the learned potential PET-MAD had chosen and relaxed. The free sheet's HSE06 band edges, with spin–orbit shifts from r²SCAN in VASP, are placed by the electrostatic potential at the sheet's innermost atoms. The values are the cells' weighted mean.", "check_against_measurements": {"summary": "Against published spectra of 18 monolayers on clean conductors (such as those of Bruix et al.), hole barriers were 0.20 eV off (root mean square, and 0.64 at worst), and the change from one channel to another 0.13 eV off, while three monolayer transistors' electron barriers (Xing et al. and Liu et al.) were 0.16 to 0.63 eV under the calculated ones. The change from one contact to another is much less sure: in those spectra it was 0.23 eV off, no better than predicting no change (0.20), and in devices, mostly of thicker flakes that were calculated as one sheet, it was 0.34 eV off against 0.42, a gain that rests on one laboratory's series, with only 5 of 14 large calculated changes measured at half their size or more. One more measured contact gave no result, as its relaxation didn't settle. A later comparison, with one spectrum each of MoSSe, WSSe, PtTe₂, phosphorene, arsenene and PbI₂ (such as that of Sakano et al.), was worse: their hole barriers were 0.38 eV off (0.73 for phosphorene), and a change of channel 0.41 eV, against 0.73 for predicting none. Beyond those, only the dichalcogenides of Mo and W, PtSe₂, InSe and GaSe were compared. The other properties, the metallic compounds and most of the other contacts weren't.", "properties": {"electron barrier": {"bar": "missed, with an error of 0.23 eV in a change of contact in spectra, against 0.20 for predicting no change, though it met the bar in devices and, over all the spectra, for a change of channel", "least_change_taken_as_resolved": "0.45 eV"}, "hole barrier": {"bar": "missed, with an error of 0.23 eV in a change of contact in spectra, against 0.20 for predicting no change, though it met the bar in devices and, over all the spectra, for a change of channel", "least_change_taken_as_resolved": "0.45 eV"}}, "failed": {"a barrier's change between two contacts, against spectra": "an error in a change of 0.23 eV, against a bar of 0.40 and 0.20 for predicting no change, though it beat that against devices"}}, "limits": "This is an ideal, clean and static contact to an undoped sheet, unlike a metal that is evaporated straight onto one. The free sheet's edges are moved rigidly, which leaves out the contact's screening of the gap and the mixing of their states. Barriers read from transistors can be far lower. Only pure Fe, Co and Ni have spin, and no charge density wave is looked for. The sheet can shift one thin slab's work function by up to about 0.3 eV.", "caution": "Some of these results are doubtful; see the notes after them.", "definitions": "The electron barrier is the sheet's conduction edge less the Fermi level, and the hole barrier the Fermi level less its valence edge. The spacing is between the two facing planes of atoms. The work of separation parts the two without letting either relax.", "free_sheet": {"structure": "GaSe type", "lattice_A": [4.064, 4.064], "ionisation_energy_eV": 5.626, "electron_affinity_eV": 3.504}, "values": {"electron_barrier_eV": 1.253, "hole_barrier_eV": 0.869, "work_function_of_slab_underside_eV": 5.987, "vacuum_level_change_on_adding_sheet_eV": -1.238, "rigid_work_of_separation_J_per_m2": 0.634, "spacing_between_outer_planes_A": 2.106}, "cells": [{"contact_thickness": "9 planes", "contact_strains": [0.0078, -0.0236], "area_A2": 157.33, "weight": 0.5, "values": {"electron_barrier_eV": 1.247, "hole_barrier_eV": 0.875, "work_function_of_slab_underside_eV": 5.992, "vacuum_level_change_on_adding_sheet_eV": -1.249, "rigid_work_of_separation_J_per_m2": 0.632, "spacing_between_outer_planes_A": 2.107}, "largest_force_eV_per_A": 0.007, "structure_from_learned_potential": {"cell_A": [[-0.0, 7.039, 0.0], [-22.351, -3.519, 0.0], [0.0, 0.0, 30.176]], "symbols": ["Ga", "Ga", "Te", "Te", "Ga", "Ga", "Te", "Te", "Ga", "Ga", "Te", "Te", "Ga", "Ga", "Te", "Te", "Ga", "Ga", "Te", "Te", "Ga", "Ga", "Te", "Te", "Ga", "Ga", "Te", "Te", "Ga", "Ga", "Te", "Te", "Ga", "Ga", "Te", "Te", "Ga", "Ga", "Te", "Te", "Ga", "Ga", "Te", "Te", "O", "O", "O", "O", "O", "O", "O", "O", "O", "O", "O", "O", "O", "O", "O", "O", "O", "O", "O", "O", "O", "O", "O", "O", "Ir", "Ir", "Ir", "Ir", "Ir", "Ir", "Ir", "Ir", "Ir", "Ir", "Ir", "Ir", "Ir", "Ir", "Ir", "Ir", "O", "O", "O", "O", "O", "O", "O", "O", "O", "O", "O", "O", "O", "O", "O", "O", "O", "O", "O", "O", "O", "O", "O", "O", "O", "O", "O", "O", "O", "O", "O", "O", "Ir", "Ir", "Ir", "Ir", "Ir", "Ir", "Ir", "Ir", "Ir", "Ir", "Ir", "Ir", "Ir", "Ir", "Ir", "Ir", "O", "O", "O", "O", "O", "O", "O", "O", "O", "O", "O", "O", "O", "O", "O", "O", "O", "O", "O", "O", "O", "O", "O", "O", "O", "O", "O", "O", "O", "O", "O", "O", "Ir", "Ir", "Ir", "Ir", "Ir", "Ir", "Ir", "Ir", "Ir", "Ir", "Ir", "Ir", "Ir", "Ir", "Ir", "Ir", "O", "O", "O", "O", "O", "O", "O", "O"], "positions_A": [[-20.675, 5.974, 21.738], [-20.659, 5.96, 19.31], [-20.713, 8.276, 23.077], [-20.639, 8.242, 17.907], [-16.538, 5.965, 21.843], [-16.537, 5.946, 19.416], [-16.635, 8.295, 23.136], [-16.575, 8.274, 18.107], [-18.673, 9.394, 21.791], [-18.621, 9.389, 19.353], [-18.644, 11.795, 22.98], [-18.556, 11.78, 18.256], [-12.528, 5.902, 21.838], [-12.528, 5.915, 19.399], [-12.508, 8.302, 23.022], [-12.574, 8.305, 18.284], [-14.611, 9.496, 21.87], [-14.616, 9.493, 19.447], [-14.556, 11.824, 23.176], [-14.556, 11.788, 18.102], [-8.542, 5.954, 21.849], [-8.555, 5.994, 19.441], [-8.43, 8.336, 23.038], [-8.493, 8.258, 18.075], [-10.463, 9.526, 21.777], [-10.494, 9.506, 19.335], [-10.512, 11.806, 23.172], [-10.513, 11.856, 18.04], [-4.401, 6.002, 21.628], [-4.422, 5.989, 19.176], [-4.441, 8.26, 23.051], [-4.372, 8.342, 17.844], [-6.402, 9.434, 21.67], [-6.426, 9.454, 19.218], [-6.398, 11.803, 22.914], [-6.564, 11.88, 18.156], [-0.305, 5.914, 21.66], [-0.313, 5.908, 19.212], [-0.349, 8.252, 22.96], [-0.352, 8.322, 18.075], [-2.438, 9.403, 21.766], [-2.384, 9.425, 19.352], [-2.384, 11.818, 22.899], [-2.366, 11.722, 18.077], [-2.841, 5.827, 15.761], [0.056, -0.097, 15.766], [-5.524, 4.28, 15.763], [-8.39, 3.096, 15.788], [-11.157, 1.736, 15.781], [-13.965, 0.415, 15.788], [-16.753, -0.898, 15.788], [-19.599, -2.123, 15.759], [-0.533, 4.619, 14.649], [-20.07, 2.434, 14.615], [-3.314, 3.3, 14.647], [-6.121, 1.964, 14.624], [-8.916, 0.655, 14.636], [-11.704, -0.666, 14.631], [-14.497, -1.973, 14.612], [-17.292, 3.75, 14.664], [-2.255, 1.094, 14.649], [-21.823, -1.108, 14.655], [-5.072, -0.242, 14.644], [-7.846, 5.476, 14.666], [-10.65, 4.153, 14.612], [-13.438, 2.844, 14.66], [-16.225, 1.528, 14.64], [-19.02, 0.223, 14.629], [-1.392, 2.855, 14.535], [-20.947, 0.669, 14.592], [-4.192, 1.527, 14.612], [-6.991, 0.207, 14.537], [-9.779, -1.12, 14.556], [-12.572, 4.61, 14.539], [-15.362, 3.3, 14.547], [-18.148, 1.982, 14.536], [-1.391, 6.379, 14.582], [-20.95, -2.861, 14.574], [-4.188, 5.054, 14.578], [-6.979, 3.717, 14.581], [-9.775, 2.411, 14.584], [-12.568, 1.088, 14.588], [-15.364, -0.224, 14.588], [-18.157, -1.527, 14.583], [-2.794, 5.719, 13.315], [0.0, 0.0, 13.315], [-5.588, 4.399, 13.315], [-8.382, 3.08, 13.315], [-11.176, 1.76, 13.315], [-13.97, 0.44, 13.315], [-16.763, -0.88, 13.315], [-19.557, -2.2, 13.315], [-4.191, 1.54, 12.614], [-1.397, 2.86, 12.614], [-6.985, 0.22, 12.614], [-9.779, -1.1, 12.614], [-12.572, 4.619, 12.614], [-15.366, 3.299, 12.614], [-18.16, 1.98, 12.614], [-20.954, 0.66, 12.614], [-1.931, 0.434, 11.365], [-21.488, -1.766, 11.365], [-4.725, 6.153, 11.365], [-7.519, 4.833, 11.365], [-10.313, 3.513, 11.365], [-13.107, 2.193, 11.365], [-15.901, 0.874, 11.365], [-18.695, -0.446, 11.365], [-3.657, 3.966, 11.365], [-0.863, 5.285, 11.365], [-6.45, 2.646, 11.365], [-9.244, 1.326, 11.365], [-12.038, 0.006, 11.365], [-14.832, -1.314, 11.365], [-17.626, -2.633, 11.365], [-20.42, 3.086, 11.365], [-2.794, 5.719, 11.366], [0.0, 0.0, 11.366], [-5.588, 4.399, 11.366], [-8.382, 3.08, 11.366], [-11.176, 1.76, 11.366], [-13.97, 0.44, 11.366], [-16.763, -0.88, 11.366], [-19.557, -2.2, 11.366], [-2.794, 2.2, 11.366], [0.0, 3.519, 11.366], [-5.588, 0.88, 11.366], [-8.382, -0.44, 11.366], [-11.176, -1.76, 11.366], [-13.97, 3.959, 11.366], [-16.763, 2.64, 11.366], [-19.557, 1.32, 11.366], [-4.191, 1.54, 10.111], [-1.397, 2.86, 10.111], [-6.985, 0.22, 10.111], [-9.779, -1.1, 10.111], [-12.572, 4.619, 10.111], [-15.366, 3.299, 10.111], [-18.16, 1.98, 10.111], [-20.954, 0.66, 10.111], [-5.588, 4.399, 9.432], [-2.794, 5.719, 9.432], [-8.382, 3.08, 9.432], [-11.176, 1.76, 9.432], [-13.97, 0.44, 9.432], [-16.763, -0.88, 9.432], [-19.557, -2.2, 9.432], [0.0, 0.0, 9.432], [-3.328, 3.293, 8.074], [-0.534, 4.613, 8.074], [-6.122, 1.974, 8.074], [-8.916, 0.654, 8.074], [-11.71, -0.666, 8.074], [-14.504, -1.986, 8.074], [-17.298, 3.733, 8.074], [-20.092, 2.413, 8.074], [-5.054, -0.214, 8.074], [-2.26, 1.106, 8.074], [-7.847, 5.505, 8.074], [-10.641, 4.186, 8.074], [-13.435, 2.866, 8.074], [-16.229, 1.546, 8.074], [-19.023, 0.226, 8.074], [-21.817, -1.094, 8.074], [-4.191, 1.54, 8.172], [-1.397, 2.86, 8.172], [-6.985, 0.22, 8.172], [-9.779, -1.1, 8.172], [-12.572, 4.619, 8.172], [-15.366, 3.299, 8.172], [-18.16, 1.98, 8.172], [-20.954, 0.66, 8.172], [-4.191, 5.059, 8.172], [-1.397, 6.379, 8.172], [-6.985, 3.739, 8.172], [-9.779, 2.42, 8.172], [-12.572, 1.1, 8.172], [-15.366, -0.22, 8.172], [-18.16, -1.54, 8.172], [-20.954, -2.86, 8.172], [-5.588, 4.399, 7.0], [-2.794, 5.719, 7.0], [-8.382, 3.08, 7.0], [-11.176, 1.76, 7.0], [-13.97, 0.44, 7.0], [-16.763, -0.88, 7.0], [-19.557, -2.2, 7.0], [0.0, 0.0, 7.0]]}, "structure_after_dft": {"cell_A": [[-0.0, 7.039, 0.0], [-22.351, -3.519, 0.0], [0.0, 0.0, 30.176]], "symbols": ["Ga", "Ga", "Te", "Te", "Ga", "Ga", "Te", "Te", "Ga", "Ga", "Te", "Te", "Ga", "Ga", "Te", "Te", "Ga", "Ga", "Te", "Te", "Ga", "Ga", "Te", "Te", "Ga", "Ga", "Te", "Te", "Ga", "Ga", "Te", "Te", "Ga", "Ga", "Te", "Te", "Ga", "Ga", "Te", "Te", "Ga", "Ga", "Te", "Te", "O", "O", "O", "O", "O", "O", "O", "O", "O", "O", "O", "O", "O", "O", "O", "O", "O", "O", "O", "O", "O", "O", "O", "O", "Ir", "Ir", "Ir", "Ir", "Ir", "Ir", "Ir", "Ir", "Ir", "Ir", "Ir", "Ir", "Ir", "Ir", "Ir", "Ir", "O", "O", "O", "O", "O", "O", "O", "O", "O", "O", "O", "O", "O", "O", "O", "O", "O", "O", "O", "O", "O", "O", "O", "O", "O", "O", "O", "O", "O", "O", "O", "O", "Ir", "Ir", "Ir", "Ir", "Ir", "Ir", "Ir", "Ir", "Ir", "Ir", "Ir", "Ir", "Ir", "Ir", "Ir", "Ir", "O", "O", "O", "O", "O", "O", "O", "O", "O", "O", "O", "O", "O", "O", "O", "O", "O", "O", "O", "O", "O", "O", "O", "O", "O", "O", "O", "O", "O", "O", "O", "O", "Ir", "Ir", "Ir", "Ir", "Ir", "Ir", "Ir", "Ir", "Ir", "Ir", "Ir", "Ir", "Ir", "Ir", "Ir", "Ir", "O", "O", "O", "O", "O", "O", "O", "O"], "positions_A": [[-20.688, 5.972, 21.51], [-20.648, 5.927, 19.071], [-20.765, 8.228, 22.908], [-20.679, 8.149, 17.566], [-16.518, 5.944, 21.693], [-16.491, 5.926, 19.265], [-16.676, 8.267, 22.989], [-16.567, 8.259, 17.97], [-18.725, 9.318, 21.637], [-18.636, 9.299, 19.192], [-18.668, 11.758, 22.731], [-18.52, 11.698, 18.147], [-12.52, 5.879, 21.706], [-12.511, 5.911, 19.259], [-12.496, 8.305, 22.834], [-12.591, 8.33, 18.219], [-14.641, 9.501, 21.777], [-14.642, 9.502, 19.366], [-14.557, 11.83, 23.062], [-14.532, 11.747, 17.951], [-8.565, 5.97, 21.742], [-8.589, 6.043, 19.345], [-8.406, 8.373, 22.859], [-8.495, 8.269, 17.932], [-10.447, 9.574, 21.627], [-10.479, 9.569, 19.176], [-10.512, 11.815, 23.074], [-10.487, 11.93, 17.843], [-4.4, 6.041, 21.418], [-4.412, 6.016, 18.957], [-4.461, 8.246, 22.906], [-4.371, 8.361, 17.552], [-6.372, 9.427, 21.468], [-6.41, 9.48, 19.001], [-6.377, 11.808, 22.687], [-6.609, 11.944, 18.04], [-0.284, 5.864, 21.41], [-0.302, 5.862, 18.946], [-0.346, 8.208, 22.704], [-0.408, 8.312, 17.915], [-2.474, 9.366, 21.615], [-2.438, 9.372, 19.206], [-2.384, 11.815, 22.644], [-2.393, 11.649, 17.918], [-2.857, 5.864, 15.798], [0.067, -0.106, 15.796], [-5.508, 4.263, 15.8], [-8.407, 3.116, 15.821], [-11.151, 1.752, 15.812], [-13.982, 0.415, 15.819], [-16.753, -0.893, 15.818], [-19.635, -2.075, 15.789], [-0.543, 4.642, 14.674], [-20.062, 2.468, 14.628], [-3.314, 3.319, 14.671], [-6.141, 1.972, 14.647], [-8.929, 0.662, 14.644], [-11.714, -0.657, 14.654], [-14.502, -1.955, 14.612], [-17.295, 3.767, 14.684], [-2.246, 1.095, 14.658], [-21.822, -1.103, 14.673], [-5.082, -0.255, 14.651], [-7.849, 5.468, 14.676], [-10.653, 4.142, 14.604], [-13.436, 2.845, 14.674], [-16.218, 1.531, 14.638], [-19.005, 0.23, 14.638], [-1.392, 2.868, 14.598], [-20.94, 0.691, 14.692], [-4.198, 1.527, 14.701], [-7.004, 0.206, 14.588], [-9.79, -1.126, 14.617], [-12.578, 4.615, 14.585], [-15.361, 3.313, 14.601], [-18.141, 1.993, 14.583], [-1.396, 6.387, 14.609], [-20.954, -2.844, 14.601], [-4.192, 5.056, 14.609], [-6.984, 3.721, 14.616], [-9.779, 2.408, 14.606], [-12.572, 1.094, 14.623], [-15.368, -0.215, 14.609], [-18.161, -1.522, 14.614], [-2.794, 5.719, 13.366], [0.0, 0.0, 13.366], [-5.588, 4.399, 13.366], [-8.382, 3.08, 13.366], [-11.176, 1.76, 13.366], [-13.97, 0.44, 13.366], [-16.763, -0.88, 13.366], [-19.557, -2.2, 13.366], [-4.191, 1.54, 12.673], [-1.397, 2.86, 12.673], [-6.985, 0.22, 12.673], [-9.779, -1.1, 12.673], [-12.572, 4.619, 12.673], [-15.366, 3.299, 12.673], [-18.16, 1.98, 12.673], [-20.954, 0.66, 12.673], [-1.931, 0.434, 11.416], [-21.488, -1.766, 11.416], [-4.725, 6.153, 11.416], [-7.519, 4.833, 11.416], [-10.313, 3.513, 11.416], [-13.107, 2.193, 11.416], [-15.901, 0.874, 11.416], [-18.695, -0.446, 11.416], [-3.657, 3.966, 11.416], [-0.863, 5.285, 11.416], [-6.45, 2.646, 11.416], [-9.244, 1.326, 11.416], [-12.038, 0.006, 11.416], [-14.832, -1.314, 11.416], [-17.626, -2.633, 11.416], [-20.42, 3.086, 11.416], [-2.794, 5.719, 11.419], [0.0, 0.0, 11.419], [-5.588, 4.399, 11.419], [-8.382, 3.08, 11.419], [-11.176, 1.76, 11.419], [-13.97, 0.44, 11.419], [-16.763, -0.88, 11.419], [-19.557, -2.2, 11.419], [-2.794, 2.2, 11.419], [0.0, 3.519, 11.419], [-5.588, 0.88, 11.419], [-8.382, -0.44, 11.419], [-11.176, -1.76, 11.419], [-13.97, 3.959, 11.419], [-16.763, 2.64, 11.419], [-19.557, 1.32, 11.419], [-4.191, 1.54, 10.161], [-1.397, 2.86, 10.161], [-6.985, 0.22, 10.161], [-9.779, -1.1, 10.161], [-12.572, 4.619, 10.161], [-15.366, 3.299, 10.161], [-18.16, 1.98, 10.161], [-20.954, 0.66, 10.161], [-5.588, 4.399, 9.477], [-2.794, 5.719, 9.477], [-8.382, 3.08, 9.477], [-11.176, 1.76, 9.477], [-13.97, 0.44, 9.477], [-16.763, -0.88, 9.477], [-19.557, -2.2, 9.477], [0.0, 0.0, 9.477], [-3.328, 3.293, 8.162], [-0.534, 4.613, 8.162], [-6.122, 1.974, 8.162], [-8.916, 0.654, 8.162], [-11.71, -0.666, 8.162], [-14.504, -1.986, 8.162], [-17.298, 3.733, 8.162], [-20.092, 2.413, 8.162], [-5.054, -0.214, 8.162], [-2.26, 1.106, 8.162], [-7.847, 5.505, 8.162], [-10.641, 4.186, 8.162], [-13.435, 2.866, 8.162], [-16.229, 1.546, 8.162], [-19.023, 0.226, 8.162], [-21.817, -1.094, 8.162], [-4.191, 1.54, 8.236], [-1.397, 2.86, 8.236], [-6.985, 0.22, 8.236], [-9.779, -1.1, 8.236], [-12.572, 4.619, 8.236], [-15.366, 3.299, 8.236], [-18.16, 1.98, 8.236], [-20.954, 0.66, 8.236], [-4.191, 5.059, 8.236], [-1.397, 6.379, 8.236], [-6.985, 3.739, 8.236], [-9.779, 2.42, 8.236], [-12.572, 1.1, 8.236], [-15.366, -0.22, 8.236], [-18.16, -1.54, 8.236], [-20.954, -2.86, 8.236], [-5.588, 4.399, 7.049], [-2.794, 5.719, 7.049], [-8.382, 3.08, 7.049], [-11.176, 1.76, 7.049], [-13.97, 0.44, 7.049], [-16.763, -0.88, 7.049], [-19.557, -2.2, 7.049], [0.0, 0.0, 7.049]]}}, {"contact_thickness": "12 planes", "contact_strains": [0.0078, -0.0236], "area_A2": 157.33, "weight": 0.5, "values": {"electron_barrier_eV": 1.259, "hole_barrier_eV": 0.863, "work_function_of_slab_underside_eV": 5.982, "vacuum_level_change_on_adding_sheet_eV": -1.227, "rigid_work_of_separation_J_per_m2": 0.637, "spacing_between_outer_planes_A": 2.104}, "largest_force_eV_per_A": 0.007, "structure_from_learned_potential": {"cell_A": [[-0.0, 7.039, 0.0], [-22.351, -3.519, 0.0], [0.0, 0.0, 33.38]], "symbols": ["Ga", "Ga", "Te", "Te", "Ga", "Ga", "Te", "Te", "Ga", "Ga", "Te", "Te", "Ga", "Ga", "Te", "Te", "Ga", "Ga", "Te", "Te", "Ga", "Ga", "Te", "Te", "Ga", "Ga", "Te", "Te", "Ga", "Ga", "Te", "Te", "Ga", "Ga", "Te", "Te", "Ga", "Ga", "Te", "Te", "Ga", "Ga", "Te", "Te", "O", "O", "O", "O", "O", "O", "O", "O", "O", "O", "O", "O", "O", "O", "O", "O", "O", "O", "O", "O", "O", "O", "O", "O", "Ir", "Ir", "Ir", "Ir", "Ir", "Ir", "Ir", "Ir", "Ir", "Ir", "Ir", "Ir", "Ir", "Ir", "Ir", "Ir", "O", "O", "O", "O", "O", "O", "O", "O", "O", "O", "O", "O", "O", "O", "O", "O", "O", "O", "O", "O", "O", "O", "O", "O", "O", "O", "O", "O", "O", "O", "O", "O", "Ir", "Ir", "Ir", "Ir", "Ir", "Ir", "Ir", "Ir", "Ir", "Ir", "Ir", "Ir", "Ir", "Ir", "Ir", "Ir", "O", "O", "O", "O", "O", "O", "O", "O", "O", "O", "O", "O", "O", "O", "O", "O", "O", "O", "O", "O", "O", "O", "O", "O", "O", "O", "O", "O", "O", "O", "O", "O", "Ir", "Ir", "Ir", "Ir", "Ir", "Ir", "Ir", "Ir", "Ir", "Ir", "Ir", "Ir", "Ir", "Ir", "Ir", "Ir", "O", "O", "O", "O", "O", "O", "O", "O", "O", "O", "O", "O", "O", "O", "O", "O", "Ir", "Ir", "Ir", "Ir", "Ir", "Ir", "Ir", "Ir", "Ir", "Ir", "Ir", "Ir", "Ir", "Ir", "Ir", "Ir", "O", "O", "O", "O", "O", "O", "O", "O", "O", "O", "O", "O", "O", "O", "O", "O", "O", "O", "O", "O", "O", "O", "O", "O"], "positions_A": [[-20.677, 5.978, 24.943], [-20.661, 5.968, 22.514], [-20.712, 8.282, 26.28], [-20.64, 8.252, 21.116], [-16.539, 5.972, 25.046], [-16.538, 5.955, 22.619], [-16.634, 8.301, 26.341], [-16.574, 8.283, 21.312], [-18.671, 9.402, 24.996], [-18.621, 9.397, 22.558], [-18.644, 11.803, 26.185], [-18.556, 11.789, 21.459], [-12.529, 5.909, 25.046], [-12.529, 5.92, 22.608], [-12.51, 8.309, 26.23], [-12.572, 8.31, 21.49], [-14.61, 9.502, 25.075], [-14.614, 9.499, 22.651], [-14.558, 11.83, 26.38], [-14.555, 11.796, 21.309], [-8.541, 5.96, 25.058], [-8.554, 5.998, 22.649], [-8.432, 8.341, 26.251], [-8.495, 8.262, 21.285], [-10.462, 9.531, 24.987], [-10.495, 9.509, 22.545], [-10.513, 11.812, 26.38], [-10.513, 11.86, 21.252], [-4.402, 6.003, 24.842], [-4.426, 5.99, 22.392], [-4.442, 8.266, 26.259], [-4.376, 8.345, 21.068], [-6.407, 9.442, 24.883], [-6.432, 9.46, 22.432], [-6.401, 11.809, 26.13], [-6.565, 11.884, 21.362], [-0.307, 5.923, 24.868], [-0.317, 5.916, 22.42], [-0.348, 8.259, 26.173], [-0.355, 8.329, 21.281], [-2.436, 9.41, 24.978], [-2.385, 9.431, 22.564], [-2.383, 11.824, 26.113], [-2.37, 11.728, 21.286], [-2.841, 5.828, 18.963], [0.056, -0.096, 18.968], [-5.524, 4.282, 18.965], [-8.39, 3.096, 18.99], [-11.157, 1.737, 18.983], [-13.964, 0.416, 18.99], [-16.753, -0.898, 18.99], [-19.598, -2.125, 18.961], [-0.533, 4.619, 17.844], [-20.069, 2.433, 17.81], [-3.314, 3.3, 17.842], [-6.121, 1.965, 17.818], [-8.915, 0.655, 17.832], [-11.703, -0.666, 17.826], [-14.496, -1.973, 17.808], [-17.292, 3.75, 17.858], [-2.256, 1.095, 17.844], [-21.823, -1.108, 17.849], [-5.072, -0.241, 17.839], [-7.846, 5.477, 17.862], [-10.65, 4.154, 17.81], [-13.438, 2.844, 17.855], [-16.225, 1.529, 17.835], [-19.02, 0.223, 17.824], [-1.392, 2.856, 17.725], [-20.946, 0.668, 17.778], [-4.191, 1.528, 17.798], [-6.99, 0.208, 17.727], [-9.778, -1.119, 17.746], [-12.572, 4.611, 17.729], [-15.362, 3.3, 17.735], [-18.148, 1.982, 17.727], [-1.391, 6.379, 17.784], [-20.95, -2.861, 17.776], [-4.188, 5.055, 17.78], [-6.979, 3.718, 17.783], [-9.775, 2.412, 17.785], [-12.568, 1.089, 17.79], [-15.363, -0.224, 17.789], [-18.156, -1.528, 17.784], [-2.794, 5.719, 16.52], [0.0, 0.0, 16.52], [-5.588, 4.399, 16.52], [-8.382, 3.08, 16.52], [-11.176, 1.76, 16.52], [-13.97, 0.44, 16.52], [-16.763, -0.88, 16.52], [-19.557, -2.2, 16.52], [-4.191, 1.54, 15.801], [-1.397, 2.86, 15.801], [-6.985, 0.22, 15.801], [-9.779, -1.1, 15.801], [-12.572, 4.619, 15.801], [-15.366, 3.299, 15.801], [-18.16, 1.98, 15.801], [-20.954, 0.66, 15.801], [-1.931, 0.434, 14.572], [-21.488, -1.766, 14.572], [-4.725, 6.153, 14.572], [-7.519, 4.833, 14.572], [-10.313, 3.513, 14.572], [-13.107, 2.193, 14.572], [-15.901, 0.874, 14.572], [-18.695, -0.446, 14.572], [-3.657, 3.966, 14.572], [-0.863, 5.285, 14.572], [-6.45, 2.646, 14.572], [-9.244, 1.326, 14.572], [-12.038, 0.006, 14.572], [-14.832, -1.314, 14.572], [-17.626, -2.633, 14.572], [-20.42, 3.086, 14.572], [-2.794, 5.719, 14.572], [0.0, 0.0, 14.572], [-5.588, 4.399, 14.572], [-8.382, 3.08, 14.572], [-11.176, 1.76, 14.572], [-13.97, 0.44, 14.572], [-16.763, -0.88, 14.572], [-19.557, -2.2, 14.572], [-2.794, 2.2, 14.572], [0.0, 3.519, 14.572], [-5.588, 0.88, 14.572], [-8.382, -0.44, 14.572], [-11.176, -1.76, 14.572], [-13.97, 3.959, 14.572], [-16.763, 2.64, 14.572], [-19.557, 1.32, 14.572], [-4.191, 1.54, 13.312], [-1.397, 2.86, 13.312], [-6.985, 0.22, 13.312], [-9.779, -1.1, 13.312], [-12.572, 4.619, 13.312], [-15.366, 3.299, 13.312], [-18.16, 1.98, 13.312], [-20.954, 0.66, 13.312], [-5.588, 4.399, 12.618], [-2.794, 5.719, 12.618], [-8.382, 3.08, 12.618], [-11.176, 1.76, 12.618], [-13.97, 0.44, 12.618], [-16.763, -0.88, 12.618], [-19.557, -2.2, 12.618], [0.0, 0.0, 12.618], [-3.328, 3.293, 11.355], [-0.534, 4.613, 11.355], [-6.122, 1.974, 11.355], [-8.916, 0.654, 11.355], [-11.71, -0.666, 11.355], [-14.504, -1.986, 11.355], [-17.298, 3.733, 11.355], [-20.092, 2.413, 11.355], [-5.054, -0.214, 11.355], [-2.26, 1.106, 11.355], [-7.847, 5.505, 11.355], [-10.641, 4.186, 11.355], [-13.435, 2.866, 11.355], [-16.229, 1.546, 11.355], [-19.023, 0.226, 11.355], [-21.817, -1.094, 11.355], [-4.191, 1.54, 11.36], [-1.397, 2.86, 11.36], [-6.985, 0.22, 11.36], [-9.779, -1.1, 11.36], [-12.572, 4.619, 11.36], [-15.366, 3.299, 11.36], [-18.16, 1.98, 11.36], [-20.954, 0.66, 11.36], [-4.191, 5.059, 11.36], [-1.397, 6.379, 11.36], [-6.985, 3.739, 11.36], [-9.779, 2.42, 11.36], [-12.572, 1.1, 11.36], [-15.366, -0.22, 11.36], [-18.16, -1.54, 11.36], [-20.954, -2.86, 11.36], [-5.588, 4.399, 10.119], [-2.794, 5.719, 10.119], [-8.382, 3.08, 10.119], [-11.176, 1.76, 10.119], [-13.97, 0.44, 10.119], [-16.763, -0.88, 10.119], [-19.557, -2.2, 10.119], [0.0, 0.0, 10.119], [-6.985, 0.22, 9.429], [-4.191, 1.54, 9.429], [-9.779, -1.1, 9.429], [-12.572, 4.619, 9.429], [-15.366, 3.299, 9.429], [-18.16, 1.98, 9.429], [-20.954, 0.66, 9.429], [-1.397, 2.86, 9.429], [-5.588, 4.399, 8.173], [-2.794, 5.719, 8.173], [-8.382, 3.08, 8.173], [-11.176, 1.76, 8.173], [-13.97, 0.44, 8.173], [-16.763, -0.88, 8.173], [-19.557, -2.2, 8.173], [0.0, 0.0, 8.173], [-5.588, 0.88, 8.173], [-2.794, 2.2, 8.173], [-8.382, -0.44, 8.173], [-11.176, -1.76, 8.173], [-13.97, 3.959, 8.173], [-16.763, 2.64, 8.173], [-19.557, 1.32, 8.173], [0.0, 3.519, 8.173], [-4.725, 6.153, 8.075], [-1.931, 0.434, 8.075], [-7.519, 4.833, 8.075], [-10.313, 3.513, 8.075], [-13.107, 2.193, 8.075], [-15.901, 0.874, 8.075], [-18.695, -0.446, 8.075], [-21.488, -1.766, 8.075], [-6.45, 2.646, 8.075], [-3.657, 3.966, 8.075], [-9.244, 1.326, 8.075], [-12.038, 0.006, 8.075], [-14.832, -1.314, 8.075], [-17.626, -2.633, 8.075], [-20.42, 3.086, 8.075], [-0.863, 5.285, 8.075], [-6.985, 0.22, 7.0], [-4.191, 1.54, 7.0], [-9.779, -1.1, 7.0], [-12.572, 4.619, 7.0], [-15.366, 3.299, 7.0], [-18.16, 1.98, 7.0], [-20.954, 0.66, 7.0], [-1.397, 2.86, 7.0]]}, "structure_after_dft": {"cell_A": [[-0.0, 7.039, 0.0], [-22.351, -3.519, 0.0], [0.0, 0.0, 33.38]], "symbols": ["Ga", "Ga", "Te", "Te", "Ga", "Ga", "Te", "Te", "Ga", "Ga", "Te", "Te", "Ga", "Ga", "Te", "Te", "Ga", "Ga", "Te", "Te", "Ga", "Ga", "Te", "Te", "Ga", "Ga", "Te", "Te", "Ga", "Ga", "Te", "Te", "Ga", "Ga", "Te", "Te", "Ga", "Ga", "Te", "Te", "Ga", "Ga", "Te", "Te", "O", "O", "O", "O", "O", "O", "O", "O", "O", "O", "O", "O", "O", "O", "O", "O", "O", "O", "O", "O", "O", "O", "O", "O", "Ir", "Ir", "Ir", "Ir", "Ir", "Ir", "Ir", "Ir", "Ir", "Ir", "Ir", "Ir", "Ir", "Ir", "Ir", "Ir", "O", "O", "O", "O", "O", "O", "O", "O", "O", "O", "O", "O", "O", "O", "O", "O", "O", "O", "O", "O", "O", "O", "O", "O", "O", "O", "O", "O", "O", "O", "O", "O", "Ir", "Ir", "Ir", "Ir", "Ir", "Ir", "Ir", "Ir", "Ir", "Ir", "Ir", "Ir", "Ir", "Ir", "Ir", "Ir", "O", "O", "O", "O", "O", "O", "O", "O", "O", "O", "O", "O", "O", "O", "O", "O", "O", "O", "O", "O", "O", "O", "O", "O", "O", "O", "O", "O", "O", "O", "O", "O", "Ir", "Ir", "Ir", "Ir", "Ir", "Ir", "Ir", "Ir", "Ir", "Ir", "Ir", "Ir", "Ir", "Ir", "Ir", "Ir", "O", "O", "O", "O", "O", "O", "O", "O", "O", "O", "O", "O", "O", "O", "O", "O", "Ir", "Ir", "Ir", "Ir", "Ir", "Ir", "Ir", "Ir", "Ir", "Ir", "Ir", "Ir", "Ir", "Ir", "Ir", "Ir", "O", "O", "O", "O", "O", "O", "O", "O", "O", "O", "O", "O", "O", "O", "O", "O", "O", "O", "O", "O", "O", "O", "O", "O"], "positions_A": [[-20.687, 5.979, 24.691], [-20.646, 5.933, 22.253], [-20.764, 8.235, 26.089], [-20.68, 8.155, 20.747], [-16.516, 5.955, 24.878], [-16.491, 5.936, 22.451], [-16.676, 8.277, 26.175], [-16.566, 8.267, 21.151], [-18.725, 9.326, 24.819], [-18.634, 9.308, 22.374], [-18.666, 11.766, 25.912], [-18.515, 11.706, 21.33], [-12.518, 5.886, 24.885], [-12.508, 5.922, 22.437], [-12.494, 8.313, 26.012], [-12.591, 8.341, 21.399], [-14.642, 9.508, 24.959], [-14.642, 9.51, 22.549], [-14.554, 11.839, 26.243], [-14.531, 11.756, 21.135], [-8.565, 5.977, 24.927], [-8.585, 6.051, 22.531], [-8.406, 8.382, 26.04], [-8.491, 8.274, 21.114], [-10.445, 9.583, 24.805], [-10.476, 9.577, 22.354], [-10.512, 11.822, 26.256], [-10.481, 11.94, 21.021], [-4.398, 6.048, 24.6], [-4.411, 6.02, 22.139], [-4.463, 8.252, 26.091], [-4.368, 8.366, 20.738], [-6.371, 9.435, 24.65], [-6.408, 9.489, 22.183], [-6.376, 11.815, 25.87], [-6.61, 11.952, 21.221], [-0.283, 5.872, 24.59], [-0.303, 5.87, 22.126], [-0.343, 8.214, 25.888], [-0.408, 8.321, 21.096], [-2.474, 9.371, 24.802], [-2.435, 9.377, 22.395], [-2.382, 11.822, 25.826], [-2.393, 11.651, 21.102], [-2.857, 5.864, 18.982], [0.065, -0.105, 18.98], [-5.508, 4.266, 18.985], [-8.406, 3.116, 19.005], [-11.148, 1.749, 18.997], [-13.983, 0.417, 19.004], [-16.753, -0.893, 19.003], [-19.635, -2.081, 18.975], [-0.542, 4.642, 17.853], [-20.063, 2.467, 17.807], [-3.314, 3.319, 17.851], [-6.141, 1.972, 17.829], [-8.93, 0.662, 17.823], [-11.715, -0.656, 17.832], [-14.503, -1.955, 17.792], [-17.296, 3.768, 17.858], [-2.246, 1.095, 17.838], [-21.821, -1.103, 17.853], [-5.081, -0.255, 17.832], [-7.849, 5.467, 17.852], [-10.652, 4.141, 17.784], [-13.436, 2.843, 17.851], [-16.217, 1.53, 17.816], [-19.005, 0.229, 17.82], [-1.391, 2.867, 17.78], [-20.94, 0.691, 17.874], [-4.198, 1.527, 17.882], [-7.005, 0.206, 17.77], [-9.79, -1.127, 17.799], [-12.578, 4.614, 17.766], [-15.361, 3.312, 17.781], [-18.141, 1.993, 17.765], [-1.396, 6.387, 17.792], [-20.954, -2.844, 17.783], [-4.192, 5.056, 17.792], [-6.983, 3.721, 17.798], [-9.779, 2.408, 17.789], [-12.572, 1.094, 17.806], [-15.368, -0.216, 17.792], [-18.162, -1.522, 17.797], [-2.794, 5.719, 16.552], [0.0, 0.0, 16.552], [-5.588, 4.399, 16.552], [-8.382, 3.08, 16.552], [-11.176, 1.76, 16.552], [-13.97, 0.44, 16.552], [-16.763, -0.88, 16.552], [-19.557, -2.2, 16.552], [-4.191, 1.54, 15.853], [-1.397, 2.86, 15.853], [-6.985, 0.22, 15.853], [-9.779, -1.1, 15.853], [-12.572, 4.619, 15.853], [-15.366, 3.299, 15.853], [-18.16, 1.98, 15.853], [-20.954, 0.66, 15.853], [-1.931, 0.434, 14.616], [-21.488, -1.766, 14.616], [-4.725, 6.153, 14.616], [-7.519, 4.833, 14.616], [-10.313, 3.513, 14.616], [-13.107, 2.193, 14.616], [-15.901, 0.874, 14.616], [-18.695, -0.446, 14.616], [-3.657, 3.966, 14.616], [-0.863, 5.285, 14.616], [-6.45, 2.646, 14.616], [-9.244, 1.326, 14.616], [-12.038, 0.006, 14.616], [-14.832, -1.314, 14.616], [-17.626, -2.633, 14.616], [-20.42, 3.086, 14.616], [-2.794, 5.719, 14.614], [0.0, 0.0, 14.614], [-5.588, 4.399, 14.614], [-8.382, 3.08, 14.614], [-11.176, 1.76, 14.614], [-13.97, 0.44, 14.614], [-16.763, -0.88, 14.614], [-19.557, -2.2, 14.614], [-2.794, 2.2, 14.614], [0.0, 3.519, 14.614], [-5.588, 0.88, 14.614], [-8.382, -0.44, 14.614], [-11.176, -1.76, 14.614], [-13.97, 3.959, 14.614], [-16.763, 2.64, 14.614], [-19.557, 1.32, 14.614], [-4.191, 1.54, 13.366], [-1.397, 2.86, 13.366], [-6.985, 0.22, 13.366], [-9.779, -1.1, 13.366], [-12.572, 4.619, 13.366], [-15.366, 3.299, 13.366], [-18.16, 1.98, 13.366], [-20.954, 0.66, 13.366], [-5.588, 4.399, 12.661], [-2.794, 5.719, 12.661], [-8.382, 3.08, 12.661], [-11.176, 1.76, 12.661], [-13.97, 0.44, 12.661], [-16.763, -0.88, 12.661], [-19.557, -2.2, 12.661], [0.0, 0.0, 12.661], [-3.328, 3.293, 11.407], [-0.534, 4.613, 11.407], [-6.122, 1.974, 11.407], [-8.916, 0.654, 11.407], [-11.71, -0.666, 11.407], [-14.504, -1.986, 11.407], [-17.298, 3.733, 11.407], [-20.092, 2.413, 11.407], [-5.054, -0.214, 11.407], [-2.26, 1.106, 11.407], [-7.847, 5.505, 11.407], [-10.641, 4.186, 11.407], [-13.435, 2.866, 11.407], [-16.229, 1.546, 11.407], [-19.023, 0.226, 11.407], [-21.817, -1.094, 11.407], [-4.191, 1.54, 11.411], [-1.397, 2.86, 11.411], [-6.985, 0.22, 11.411], [-9.779, -1.1, 11.411], [-12.572, 4.619, 11.411], [-15.366, 3.299, 11.411], [-18.16, 1.98, 11.411], [-20.954, 0.66, 11.411], [-4.191, 5.059, 11.411], [-1.397, 6.379, 11.411], [-6.985, 3.739, 11.411], [-9.779, 2.42, 11.411], [-12.572, 1.1, 11.411], [-15.366, -0.22, 11.411], [-18.16, -1.54, 11.411], [-20.954, -2.86, 11.411], [-5.588, 4.399, 10.166], [-2.794, 5.719, 10.166], [-8.382, 3.08, 10.166], [-11.176, 1.76, 10.166], [-13.97, 0.44, 10.166], [-16.763, -0.88, 10.166], [-19.557, -2.2, 10.166], [0.0, 0.0, 10.166], [-6.985, 0.22, 9.478], [-4.191, 1.54, 9.478], [-9.779, -1.1, 9.478], [-12.572, 4.619, 9.478], [-15.366, 3.299, 9.478], [-18.16, 1.98, 9.478], [-20.954, 0.66, 9.478], [-1.397, 2.86, 9.478], [-5.588, 4.399, 8.239], [-2.794, 5.719, 8.239], [-8.382, 3.08, 8.239], [-11.176, 1.76, 8.239], [-13.97, 0.44, 8.239], [-16.763, -0.88, 8.239], [-19.557, -2.2, 8.239], [0.0, 0.0, 8.239], [-5.588, 0.88, 8.239], [-2.794, 2.2, 8.239], [-8.382, -0.44, 8.239], [-11.176, -1.76, 8.239], [-13.97, 3.959, 8.239], [-16.763, 2.64, 8.239], [-19.557, 1.32, 8.239], [0.0, 3.519, 8.239], [-4.725, 6.153, 8.168], [-1.931, 0.434, 8.168], [-7.519, 4.833, 8.168], [-10.313, 3.513, 8.168], [-13.107, 2.193, 8.168], [-15.901, 0.874, 8.168], [-18.695, -0.446, 8.168], [-21.488, -1.766, 8.168], [-6.45, 2.646, 8.168], [-3.657, 3.966, 8.168], [-9.244, 1.326, 8.168], [-12.038, 0.006, 8.168], [-14.832, -1.314, 8.168], [-17.626, -2.633, 8.168], [-20.42, 3.086, 8.168], [-0.863, 5.285, 8.168], [-6.985, 0.22, 7.05], [-4.191, 1.54, 7.05], [-9.779, -1.1, 7.05], [-12.572, 4.619, 7.05], [-15.366, 3.299, 7.05], [-18.16, 1.98, 7.05], [-20.954, 0.66, 7.05], [-1.397, 2.86, 7.05]]}}], "notes_on_the_results": {"notes": ["in the first cell, the atoms of the sheet's lowest plane differ in height by 0.7 Å, so the barriers are means over unlike places", "in the second cell, the atoms of the sheet's lowest plane differ in height by 0.7 Å, so the barriers are means over unlike places", "some of the sheet's atoms lie about a bond's length from the contact's, so mixed states may lie in its gap"]}, "run_times": ["starting structure from the learned potential PET-MAD, 2 runs (188 to 236 atoms): 193 to 224 s each on 16 vCPUs (AMD EPYC).", "r²SCAN+rVV10 relaxation in our DFT code, 2 runs (188 to 236 atoms): 1,919 to 4,569 s each on 60 vCPUs (AMD EPYC).", "r²SCAN+rVV10 single point in our DFT code, 2 runs (188 to 236 atoms): 406 to 573 s each on 60 vCPUs (AMD EPYC).", "r²SCAN+rVV10 single points on the whole and its two parts in our DFT code, 2 runs (188 to 236 atoms): 517 to 964 s each on 60 vCPUs (AMD EPYC)."]}